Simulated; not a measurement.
{"formula": "BaPd2P2", "space_group": "P4/mmm", "property": "Seebeck coefficient against doping and temperature", "of": {"carriers": "electrons"}, "method": {"name": "Boltzmann equation at a constant relaxation time, on HSE06's bands with spin–orbit coupling, as our own script fitted them to its levels and r²SCAN's", "program": "The DFT code and BoltzTraP2 26.3.1", "known_error": "In our tests on five undoped semimetals at 300 K, it had the wrong sign in two, and missed the measured coefficients by 8 to 79 μV/K, while it gave another, Fe₂VAl, a false gap of about 1 eV. In later tests with the DFT code on ScAs and WSi₂, whose bands overlap by over 1 eV, it had the right signs, and missed their small coefficients by up to 7 μV/K. Our only test on a doped crystal whose bands overlap by over 0.1 eV in r²SCAN was Cu₃SbSe₄, which is really a semiconductor, and there it missed measured coefficients by up to 370 μV/K."}, "notes": ["Each mass is that of one parabolic band with as many electrons and the same conductivity or Seebeck coefficient. Those are of the electrons alone, and count the undoped crystal's own among them. The Seebeck mass is null where no such band was found.", "The values without an axis are for grains of all orientations side by side.", "While one sign of carrier conducts, the coefficient depends on how the relaxation time changes with energy, and not on its length. The second set of values has scattering in proportion to the density of states, which in doped crystals missed measurements by more, nearly always falling short, and sometimes had the wrong sign. Among undoped semimetals it had the measured sign in CoSi, NbP, NbAs, TaAs and ScAs, but on r²SCAN's bands not in Fe₂VAl.", "Doping only moves the Fermi level in the static crystal's bands, which is crude at 10²¹ per cm³. Phonon drag and polarons are left out, and whether the crystal can be so doped or so heated isn't calculated."], "caution": "Some of these results are doubtful; see the notes after them.", "values": {"seebeck_coefficient_microvolt_per_K": null}, "structure": {"cell": {"a": 4.277, "c": 5.727}, "sites": [["Ba", "1a", 0, 0, 0], ["Pd", "2e", 0, 0.5, 0.5], ["P", "2h", 0.5, 0.5, 0.2931]], "relaxed_in": "r²SCAN", "starting_structure": "a calculated one from the Materials Project"}, "ground_state": {"method": "r²SCAN", "program": "dft", "energy_above_hull_meV_per_atom": 0, "magnetic_order": "none"}, "notes_on_the_results": {"notes": ["The fit to HSE06's levels misses by more than our check allows. So the figures are only a guide, and aren't counted as this crystal's values.", "The bands are r²SCAN's, corrected by a fit to HSE06's own levels at 102 k-points. Near the edges the fit misses a point that is left out of it by about 47 meV, on average.", "The bands have an overlap of 2.81 eV, against an overlap of 2.16 eV in r²SCAN with spin–orbit coupling. A narrow gap or an overlap can change much with the method, and these results with it.", "Within 0.3 eV of their bottom, the conduction bands have minima at a point near k = (0.5, 0.32, 0.5) (4 valleys). Here k is in the reciprocal axes of the conventional cell. Near the conduction band's bottom the fit misses one of HSE06's own levels by 69 meV, so a valley there may be only the fit's, and the electrons' masses and coefficients may be well off. Valleys with a barrier of under 15 meV between them count as one.", "BoltzTraP2 interpolated the bands from 782 k-points that symmetry leaves distinct, and misses further points in and around the overlap by about 10 meV.", "If the real crystal has a gap, even HSE06 may leave it too narrow or closed, since the structure was relaxed without one, which can move the bonds that set it.", "The undoped crystal's own electrons and holes change the coefficient by 10 μV/K or more up to 10²¹ per cm³ at 300 K, up to 10²¹ at 600 K and up to 10²¹ at 900 K, and the second set's often at heavier doping and lower temperature too. Those values, of which some even have their sign reversed, hang on the overlap, and on giving electrons and holes the same relaxation time.", "The undoped values hang on the overlap, and the coefficient above all on the assumption that electrons and holes have the same relaxation time.", "No doping that was calculated gives the coefficient the carriers' own sign, so they have no power factor.", "The remaining notes are on the crystal's structure and ground state.", "Learned potentials relaxed some other structures of this formula and put them higher, and DFT didn't calculate them, so one may still be lower."]}, "run_times": {"this_property": ["r²SCAN+SOC single point with band energies, 10 runs (5 atoms, 490 k-points): from 12 s (bands at 130 k-points) to 18 s (bands at 158 k-points) on 16 vCPUs (AMD EPYC), summing to 2.5 min.", "Gaussian-process model of a hybrid's correction to the bands, 5 runs: 1 to 2 s each on 4 vCPUs (AMD EPYC), summing to 7 s.", "HSE06+SOC single point with band energies, 4 runs (5 atoms, 64 k-points, light settings): from 4.2 min (bands at 20 k-points) to 5.6 min (bands at 27 k-points) on 16 vCPUs (AMD EPYC), summing to 19 min.", "BoltzTraP2, band interpolation and Boltzmann transport (5 atoms, 8 bands, 782 irreducible k-points): 29 s on 4 vCPUs (AMD EPYC).", "BoltzTraP2, band interpolation and search for valleys (5 atoms, 8 bands, 782 irreducible k-points): 23 s on 4 vCPUs (AMD EPYC).", "Together these used 5.8 vCPU-hours."]}}